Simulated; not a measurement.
{"molecule": "FeBr", "what": "The cross section and rate for the ionisation of iron monobromide by electrons, with its polarisability, in the gas", "formula": "BrFe", "about": "Each species is calculated as one molecule in vacuum, in its lowest form found. Molecules are chosen to fill series, and some have never been made.", "series": ["The ions of MBr, in the gas", "The ions of FeX, in the gas", "The ions of FeBrₙ, in the gas", "The ions of FeBr(CO)ₙ, in the gas"], "method": {"structure": "The lowest form found of the neutral, a sextet, from starts that the learned potential OrbMol-v2 proposed. It was relaxed in ωB97X-D3(BJ), in PySCF.", "cross_section": "The binary-encounter-Bethe (BEB) model of Kim and Rudd (Phys. Rev. A 50, 3954), a formula with no fitted constant, on the binding and kinetic energies of Hartree–Fock orbitals from PySCF 2.15.1. Those are in def2-TZVP. The level with the largest share (98%) of the orbital that ωB97X-D3(BJ)'s ion lacks is moved to ωB97M-V's vertical ionisation energy, as is any that lies above that, and the others keep Hartree–Fock's energies, which are often too deep. The rates depend strongly on those levels, so they're rougher than the peak. It's the total over all the ions that a collision gives, but leaves out excitation followed by autoionisation. Orbitals of like energies are listed together. Atoms beyond Ne have that basis uncontracted, and SBKJC core potentials, after Huo and Kim (Chem. Phys. Lett. 319, 576). Ionisation from those cores is left out.", "on_G₀W₀'s_levels": "The same sum, on ωB97X-D3(BJ)'s orbitals in that basis, with their binding energies from PySCF's G₀W₀ (density-fitted, by analytic continuation), and with no level moved. Each estimates a band of the photoelectron spectrum, without spin–orbit coupling, though beyond about 20 eV a real band often breaks up into satellites. Levels that DFT puts deeper than 40 eV only keep DFT's energies, and are marked so. A level's make-up is Löwdin's, in the free atoms' orbitals. Each spin has levels of its own, which only roughly stand for the ion's multiplets.", "dipole_and_polarisability": "ωB97M-V without its VV10 term, in PySCF, with all electrons in x2c-TZVPPall and diffuse functions. The polarisability is the electronic part alone, from the dipole in small static fields."}, "checks_against_measurements": ["On 1 measured peak cross section of a transition metal's compound, BEB on Hartree–Fock's levels is off by 0.30 Å² (2.0%), but that is too few to judge. BEB on G₀W₀'s levels is off by 9.7%.", "The rates, and the cross sections away from the peak, aren't checked.", "On 23 measured first photoelectron bands of transition metals' compounds (mostly closed shells), G₀W₀ is off by a mean of 0.25 eV (2.6%) and at most 0.7 eV, which passes the limit of 5% that was set beforehand. Their deeper levels aren't checked.", "On 16 measured polarisabilities (of hydrides, halides, three metallocenes and OsO4), ωB97M-V is off by a mean of 0.31 Å³ (3.6%), which passes the limit of 6% that was set beforehand, as do its trends. It had no case like this one, so this counts as unchecked."], "doubts": ["Some of these results are doubtful; see the notes after them."], "vertical_ionisation_energy_eV": {"ωB97M-V": 7.85, "PBE0-D3(BJ)": 7.97, "r²SCAN-D4": 7.98, "B2GP-PLYP-D3(BJ)": 7.99, "CCSD(T)": 8.04}, "Hartree–Fock_orbitals_[binding_eV,kinetic_eV,electrons]": [[8.1, 14.3, 1, "moved to the ionisation energy"], [10.7, 17.3, 2], [10.7, 19.6, 2], [12.1, 20.2, 1], [12.3, 23.0, 1], [13.7, 183.6, 1], [17.8, 194.7, 1], [19.1, 197.9, 1], [19.9, 196.0, 3], [26.8, 13.6, 1], [27.0, 15.9, 1], [68.5, 102.7, 1], [70.3, 103.0, 2], [81.7, 105.0, 2], [83.8, 106.1, 1], [111.2, 55.8, 1], [122.0, 56.9, 1]], "BEB_cross_section_Å²": {"8 eV": 0.0266, "10 eV": 0.4, "12 eV": 1.11, "15 eV": 2.64, "20 eV": 4.56, "30 eV": 6.67, "50 eV": 7.94, "70 eV": 7.92, "100 eV": 7.42, "200 eV": 5.75, "500 eV": 3.42, "1000 eV": 2.11}, "its_peak": {"eV": 58, "Å²": 8.0}, "BEB_rate_coefficient_for_Maxwellian_electrons_m³_per_s": {"kT = 2 eV": {"value": 6e-16, "with_the_methods'_highest_and_lowest_ionisation_energies": [5.5e-16, 6e-16]}, "kT = 3 eV": {"value": 3.6e-15, "with_the_methods'_highest_and_lowest_ionisation_energies": [3.4e-15, 3.6e-15]}, "kT = 5 eV": {"value": 1.8e-14, "with_the_methods'_highest_and_lowest_ionisation_energies": [1.8e-14, 1.8e-14]}, "kT = 10 eV": {"value": 7.3e-14, "with_the_methods'_highest_and_lowest_ionisation_energies": [7.2e-14, 7.3e-14]}}, "on_G₀W₀'s_levels": {"G₀W₀_levels_[binding_eV,kinetic_eV,electrons,make-up]": [[8.0, 16.7, 1, "68% Fe 4s"], [10.4, 184.7, 1, "100% Fe 3d"], [10.5, 20.3, 2, "95% Br 4p"], [10.5, 24.6, 2, "97% Br 4p"], [11.8, 25.5, 1, "82% Br 4p"], [11.9, 37.0, 1, "68% Br 4p, 22% Fe 4s"], [13.4, 193.9, 1, "100% Fe 3d"], [14.5, 197.4, 1, "100% Fe 3d"], [15.1, 187.5, 3, "95% Fe 3d"], [23.2, 14.4, 2, "94% Br 4s"], [62.8, 102.9, 3, "100% Fe 3p", "DFT's"], [68.0, 104.5, 2, "100% Fe 3p", "DFT's"], [69.6, 105.2, 1, "100% Fe 3p", "DFT's"], [98.4, 55.7, 1, "100% Fe 3s", "DFT's"], [103.7, 56.5, 1, "100% Fe 3s", "DFT's"]], "BEB_cross_section_Å²": {"10 eV": 0.33, "12 eV": 1.1, "15 eV": 2.62, "20 eV": 4.63, "30 eV": 6.91, "50 eV": 8.36, "70 eV": 8.44, "100 eV": 8.03, "200 eV": 6.35, "500 eV": 3.85, "1000 eV": 2.38}, "its_peak": {"eV": 62, "Å²": 8.47}, "BEB_rate_coefficient_for_Maxwellian_electrons_m³_per_s": {"kT = 2 eV": 5.6e-16, "kT = 3 eV": 3.5e-15, "kT = 5 eV": 1.8e-14, "kT = 10 eV": 7.5e-14}, "agreement": "Its first level, at 8.00 eV, is 2% above ωB97M-V's vertical ionisation energy without its spin–orbit shift. Its peak is 6% above that on Hartree–Fock's levels, and its rate at kT = 3 eV is 2% below theirs."}, "in_ωB97M-V": {"dipole_moment_D": 2.35, "mean_polarisability_Å³": 9.69}, "atoms_in_ωB97X-D3(BJ)_Å": "Fe 0.000 0.000 0.000; Br -0.163 0.807 2.179", "notes_on_the_results": {"doubts": ["The methods disagree on the spin of FeBr: the quartet is lower in ωB97M-V, by up to 0.17 eV. The relaxed FeBr is taken as the sextet in every method."]}, "run_times": ["ωB97X-D3(BJ) relaxations of a neutral species, with its vibrations, and its single points in four functionals and with spin–orbit coupling, and its ions at that structure, its Hartree–Fock orbitals and its dipole in small fields, in PySCF (2 atoms): 315 s on 4 vCPUs (AMD EPYC).", "ωB97X-D3(BJ) single points of a neutral and its cation, with the neutral's Hartree–Fock orbitals and G0W0 levels, in PySCF (2 atoms): 24 s on 4 vCPUs (AMD EPYC)."]}